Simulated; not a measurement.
{"formula": "ScIn3S6", "space_group": "R3", "property": "spontaneous polarisation and its reversal", "method": {"name": "r²SCAN, by the Berry phase along a path from a relaxed non-polar structure, at 0 K", "program": "The DFT code, with our own scripts for that structure, the path, the branch and the barrier", "known_error": "In our tests on 22 ferroelectric phases, the polarisation at 0 K was typically 28% from the one measured at finite temperature and usually too high, by half or more in all five with barriers under 5 meV per atom. At worst it was 6.6 times the measured one in SrBi₂Ta₂O₉ and 3.5 times in Sn₂P₂S₆, or 1.9 and 2.3 times other published values, which we took up only after seeing those misses. No measurement tests the barrier or the field."}, "notes": ["The polarisation is the change from the reference, a non-polar structure halfway to the reversed crystal, on the one branch that the Berry phase follows over 7 points of a path from there to the crystal, which are interpolated and not relaxed. It is the charge that this route carries, and one that moves other atoms, or turns whole molecules, can give another size or the opposite sign.", "The reference was relaxed with its symmetry held, and is given with its own axes, origin and order of sites.", "The shifts of the crystal's sites run from the reference to the crystal, and are measured from the mean of the S atoms.", "The reference is the top of the path. Another route could be easier.", "The ideal field comes from the path's steepest slope of the energy against the polarisation, with the whole crystal turning over at once. Real crystals switch at far lower fields, by moving the walls between domains, if they don't break down first.", "Of three far references that were found, DFT was given only the two that a learned potential, PET-OMat, chose after relaxing each itself. No value here is the potential's.", "The remaining notes are on the crystal's structure and ground state.", "The gap in r²SCAN is typically 20 to 30% too narrow, by our tests."], "caution": "Some of these results are doubtful; see the notes after them.", "values": {"spontaneous_polarisation_μC_per_cm2": 69.3, "switching_barrier_upper_bound_meV_per_atom": 191, "polar_well_depth_upper_bound_meV_per_atom": 191, "ideal_switching_field_upper_bound_MV_per_cm": 31.8, "its_components_along_the_axes_μC_per_cm2": {"c": 69.3}, "quanta_between_branches_μC_per_cm2": {"c": 129}, "shifts_along_the_polarisation_Å": {"Sc": 1.21, "In1": 0.36, "In2": 1.16, "In3": 0.43, "S1": -0.01, "S2": 0.01}, "reference_band_gap_eV": 0.97, "reference_energy_above_the_crystal_meV_per_atom": 191, "reference_structure": {"space_group": "R32", "cell": {"a": 6.741, "c": 17.392}, "sites": [["Sc", "3a", 0, 0, 0], ["In", "3b", 0, 0, 0.5], ["In", "6c", 0, 0, 0.253], ["S", "9d", 0.3592, 0, 0], ["S", "9e", 0.6383, 0, 0.5]]}}, "structure": {"cell": {"a": 6.57, "c": 17.694}, "sites": [["Sc", "3a", 0, 0, 0], ["In", "3a", 0, 0, 0.2049], ["In", "3a", 0, 0, 0.4971], ["In", "3a", 0, 0, 0.7025], ["S", "9b", 0.0022, 0.701, 0.0978], ["S", "9b", 0.0077, 0.3085, 0.5984]], "relaxed_in": "r²SCAN", "starting_structure": "a calculated one from the Alexandria database"}, "ground_state": {"method": "r²SCAN", "program": "dft", "energy_above_hull_meV_per_atom": 38, "magnetic_order": "none"}, "notes_on_the_results": {"notes": ["The path has a gap at every point that was calculated.", "The search went on to far references, which take a large shear, or a shift of over 1.2 Å for some atom or 0.56 Å as a root mean square. Their paths' values are printed only for comparison, since a real crystal may well not switch by so long a route.", "A far one, in space group P-1, lies 299 meV per atom above the crystal. Its unrelaxed path's barrier is 391 meV per atom, and it carries 69.3 μC/cm².", "A far one, in space group P-1, lies 321 meV per atom above the crystal. Its unrelaxed path's barrier is 533 meV per atom, and it carries 5.0 μC/cm²."]}, "run_times": {"this_property": ["r²SCAN relaxation, 3 runs (10 atoms): from 9 s (108 k-points, 2 steps) to 11 s (50 k-points, 6 steps) on 4 vCPUs (AMD EPYC), summing to 31 s.", "r²SCAN relaxation, 4 runs (10 atoms): from 8 s (100 k-points, 2 steps) to 11 s (100 k-points, 5 steps) on 16 vCPUs (AMD EPYC), summing to 40 s.", "r²SCAN single point, 2 runs (10 atoms): 8 s (200 k-points) and 11 s (6×6×6 k-mesh) on 4 vCPUs (AMD EPYC).", "r²SCAN single point, 2 runs (10 atoms): 10 s (180 k-points) and 10 s (210 k-points) on 16 vCPUs (AMD EPYC).", "r²SCAN single point with band energies, 2 runs (10 atoms, 100 k-points): 10 s (bands at 4 k-points) and 17 s (bands at 65 k-points) on 4 vCPUs (AMD EPYC).", "r²SCAN single point with band energies, 5 runs (10 atoms, 112 k-points): from 6 s (bands at 44 k-points) to 15 s (bands at 301 k-points) on 16 vCPUs (AMD EPYC), summing to 54 s.", "r²SCAN single point with Berry-phase polarisation, 7 runs (10 atoms, 7×7×7 k-mesh): 42 to 67 s each on 4 vCPUs (AMD EPYC), summing to 6.1 min.", "r²SCAN single point with Berry-phase polarisation, 18 runs (10 atoms, 7×7×7 k-mesh): 31 to 91 s each on 16 vCPUs, summing to 13 min.", "The learned potential PET-OMat, screening of polarisation-switching paths (10 atoms, 3 paths): 17 s on 4 vCPUs (AMD EPYC).", "Together these used 4.6 vCPU-hours."]}}